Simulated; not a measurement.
{"formula": "Sm3IrO7", "space_group": "Pm", "property": "surface energy and band edges", "of": {"face": "(0 0 1)", "terminations": ["half a plane of O, with O at 1.29 Å beneath it as cut", "half a plane of O, with O at 0.25 Å and O at 0.55 Å beneath it as cut"]}, "method": {"name": "r²SCAN on a slab", "program": "our DFT code"}, "notes": ["The cut leaves half of one plane on each side, and a face that ends in a whole plane can have very different values.", "The cut breaks 12.4 Sm–O (2.26 to 3.08 Å) and 2.1 Ir–O (1.96 Å) bonds per nm², besides 4.1 Sm–O (3.20 Å) contacts, for the two new faces together.", "The slab's two sides differ, so its energy and stress are their means, and any pair of numbers is in the order of the terminations.", "The slab is bare and stoichiometric. A learned potential (PET-OMat) chose its cut.", "The values leave out spin–orbit coupling.", "The remaining notes are on the crystal's structure and ground state.", "The crystal's structure is within 0.1 Å of space group Amm2.", "Sm is calculated as trivalent, with its 4f electrons held in the core, so their moment and levels are left out. Its PAW file is pslibrary's, regenerated with an added f projector that was set by agreement with VASP.", "Sm's empty 4f level may really lie below the conduction band, and narrow the gap.", "The ground state's values with spin–orbit coupling are our DFT code's without it, plus the changes that VASP finds in r²SCAN, since our DFT code can't add it with our PAW files that hold 4f electrons in the core.", "The magnetic orders were compared without spin–orbit coupling, which is strong on Ir, and can change which is lowest.", "r²SCAN can choose the wrong magnetic order, or give one to a crystal that really has none."], "caution": "Some of these results are doubtful; see the notes after them.", "structure": {"cell": {"a": 6.514, "b": 7.409, "c": 6.598, "beta": 110.17}, "sites": [["Sm", "1a", 0, 0, 0], ["Sm", "1a", 0.4374, 0, 0.5607], ["Sm", "1b", 0.0452, 0.5, 0.1458], ["Sm", "1b", 0.5935, 0.5, 0.6074], ["Sm", "2c", 0.5547, 0.2471, 0.1165], ["Ir", "2c", 0.0136, 0.2517, 0.5728], ["O", "1a", 0.1055, 0, 0.6699], ["O", "1a", 0.3648, 0, 0.1954], ["O", "1a", 0.6261, 0, 0.9198], ["O", "1b", 0.4145, 0.5, 0.239], ["O", "1b", 0.6681, 0.5, 0.9675], ["O", "1b", 0.9176, 0.5, 0.4743], ["O", "2c", 0.0591, 0.291, 0.8787], ["O", "2c", 0.3123, 0.2933, 0.6073], ["O", "2c", 0.7005, 0.2108, 0.5148], ["O", "2c", 0.9462, 0.2124, 0.2545]], "relaxed_in": "r²SCAN", "starting_structure": "a calculated one from the Materials Project", "slab": {"atoms": 132, "thickness_A": 18.6, "surface_cell": {"a": 6.51, "b": 14.82, "gamma": 90.0}}}, "values": {"mean_surface_energy_J_per_m2": null, "ionisation_energy_eV": null, "electron_affinity_eV": null}, "ground_state": {"method": "r²SCAN", "program": "our DFT code", "energy_above_hull_meV_per_atom": 2, "magnetic_order_without_4f_moments": "antiferromagnetic"}, "notes_on_the_results": {"notes": ["As cut, the slab seems to have an electric field inside, from a polar cut or from charge that passes between its sides, and it wasn't relaxed. Another termination of this face needn't have one. Such a field tilts a slab's levels, and makes its energy depend on its thickness. So its figures are unreliable, and none is given as a value.", "The remaining notes are on the crystal's structure and ground state.", "The crystal's relaxation began in space group Cmcm with 22 atoms in the primitive cell, and didn't keep that symmetry.", "The pattern of the opposed spins is in doubt, since the order that was lowest in rougher runs seems to lack a change of structure by which the ground state gained.", "The ground state's band edges weren't searched for again with spin–orbit coupling, so its gap with that may be too wide.", "Without a U, the gap in r²SCAN of a compound with moments on an open d shell can be several times too narrow.", "By the formula's charges, its Ir has four 5d electrons, and in an octahedron spin–orbit coupling usually leaves such an ion with no moment (J = 0). So the real crystal may well have no moments on Ir, and no order of them. In our tests K₂OsBr₆ and Ba₂YIrO₆ kept their moments even with the coupling, though both are really non-magnetic (Warzanowski et al., doi:10.1103/PhysRevB.108.125120, 2023; and Hammerath et al., arXiv:1707.06027, 2017)."], "on_the_method": {"known_error": "None applies, since it gives no value."}}, "run_times": {"this_property": ["The learned potential PET-OMat, first guess at the structure, which DFT may not use (44 atoms): 19 s on 4 vCPUs (AMD EPYC).", "The learned potential PET-OMat, screening and relaxations of candidate slabs, 5 runs: from 3.1 min (at most 96 atoms, 1 face) to 8.9 min (at most 200 atoms, 8 faces) on 16 vCPUs, summing to 24 min.", "Our DFT code, r²SCAN single point, 25 runs (spin-polarised): from 56 s (44 atoms, 60 k-points) to 16 min (132 atoms, 36 k-points, cell with vacuum) on 16 vCPUs, summing to 3.3 h.", "Our DFT code, r²SCAN single point, 4 runs (132 atoms, spin-polarised, cell with vacuum): from 13 min (36 k-points) to 44 min (45 k-points) on 32 vCPUs (Intel Xeon), summing to 1.7 h.", "Our DFT code, r²SCAN relaxation in a fixed cell, 7 runs (spin-polarised, cell with vacuum): from 3.5 min (88 atoms, 8 k-points, 8 steps) to 16 min (132 atoms, 18 k-points, 7 steps) on 16 vCPUs (AMD EPYC), summing to 61 min.", "Our DFT code, r²SCAN relaxation in a fixed cell, 2 runs (264 atoms, 4 k-points, spin-polarised, cell with vacuum): 9.5 min (7 steps) and 43 min (10 steps) on 32 vCPUs.", "Our DFT code, r²SCAN single point with band energies, 4 runs (spin-polarised): from 15 s (22 atoms, 36 k-points, bands at 1 k-point) to 26 min (264 atoms, 6 k-points, bands at 14 k-points, cell with vacuum) on 16 vCPUs (AMD EPYC), summing to 38 min.", "Our DFT code, r²SCAN single point with band energies, 2 runs (spin-polarised, cell with vacuum): 37 min (132 atoms, 45 k-points, bands at 17 k-points) and 39 min (264 atoms, 6 k-points, bands at 14 k-points) on 32 vCPUs (Intel Xeon).", "Our DFT code, HSE06 single point with band energies (22 atoms, 36 k-points, bands at 7 k-points, spin-polarised): 19 min on 16 vCPUs (Intel Xeon).", "Our DFT code, HSE06 single point, unfinished, 2 runs (88 atoms, spin-polarised, cell with vacuum): 5.0 h (6 k-points) and 8.3 h (8 k-points) on 32 vCPUs (Intel Xeon).", "Together these used 641 vCPU-hours.", "These runs were for 8 cuts of its faces together."]}}